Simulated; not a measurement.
{"formula": "HgMnCl4", "space_group": "R-3m", "property": "magnetocrystalline anisotropy and orbital moments", "method": {"name": "r²SCAN with spin–orbit coupling, in the projected form, by second variation", "program": "dft", "known_error": "On insulators with first-row d³ or high-spin d⁵ ions in our tests, it missed the measured anisotropy by up to 0.35 meV per magnetic atom. On eight of those in the DFT code, second variation missed by up to 0.13 meV, which was half of that crystal's measured value, and gave the wrong sign for one with a tiny anisotropy. r²SCAN has no unique form for spins that can tilt. On 60 random magnets with small cells, in the DFT code but with older PAW data and coarser k-meshes, the spin–orbit part in its multicollinear form, which we trust less, differed from the projected form's by a median of 21%, and had the other sign for 6. In the projected form, second variation came within 10% of self-consistent runs for 56 of the 58 of those that had both."}, "notes": ["These values belong to the calculated collinear order, which may well not be the real one, and another order would have others.", "The anisotropy is for 0 K, and includes the dipolar energy. We haven't tested the orbital moments against measurements.", "An element's sites are numbered as they come in the structure.", "The remaining notes are on the crystal's structure and ground state.", "In our tests on five chlorides and bromides, the gap in r²SCAN with a U was up to 1.5 eV too narrow.", "r²SCAN+U+rVV10 can choose the wrong magnetic order, or give one to a crystal that really has none."], "caution": "Some of these results are doubtful; see the notes after them.", "structure": {"cell": {"a": 3.787, "c": 35.011}, "sites": [["Hg", "3a", 0, 0, 0], ["Mn", "3b", 0, 0, 0.5], ["Cl", "6c", 0, 0, 0.2051], ["Cl", "6c", 0, 0, 0.377]], "relaxed_in": "r²SCAN+U+rVV10 (U = 1.7 eV on Mn)", "starting_structure": "a calculated one, made by putting other elements into a structure from the Materials Project or the Crystallography Open Database and relaxing it with the learned potential PET-OMat"}, "values": {"anisotropy_constant_MJ_per_m3": -0.14, "anisotropy_energy_meV_per_magnetic_atom": -0.13, "easy_plane_at_right_angles_to": "c", "direction_is_clear_of_the_known_error": false, "field_that_turns_it_out_of_the_plane_T": 0.88, "spin_magnetisation_T": 0.4, "orbital_moments_μB": {"spins along c": {"Mn": 0.005}, "spins along a": {"Mn": 0.004}}}, "ground_state": {"method": "r²SCAN+U+rVV10", "program": "dft", "energy_above_hull_meV_per_atom": 22, "magnetic_order": "ferromagnetic", "kind_of_order_is_decided_in_this_method": false}, "notes_on_the_results": {"notes": ["Spin–orbit coupling is added to the collinear state by second variation. In r²SCAN the spin moments within atomic spheres are Mn 4.49, Cl1 0.09 μB. This calculation leaves out the U, so its moments and gap differ from the ground state's. Without spin–orbit coupling, and on a rough k-mesh, the gap is about 2.2 eV.", "The spins come out lying in the plane at right angles to c. Along c they cost 0.127 meV per magnetic atom more, so K = −0.140 MJ/m³. In our tests on insulators semilocal functionals have missed by as much as this K, so which direction is easiest is in some doubt.", "In meV per magnetic atom, the energy along a less that along c is made of +0.011 from spin–orbit coupling in second variation and −0.138 from the dipolar fields between the atoms (without a sample's shape). Half the change in each element's spin–orbit energy is Hg +0.000, Mn +0.004, Cl +0.006. That splits what two elements cause together equally between them, and would add up to the first part if second order were exact.", "Orbital moments are means over a site's atoms, projected on orthogonalised (Löwdin) atomic orbitals, in second variation, and positive where parallel to the atom's spin.", "As a magnet it has no easy axis, and so no magnetic hardness.", "The dipolar part is summed over the spin density of the run without spin–orbit coupling. It leaves out each atom's field on itself, taking an atom to be all the points that lie nearest to it. With touching spheres as the atoms, it would be −0.135 meV per magnetic atom, in place of −0.138.", "In its projected form, r²SCAN sees the spin density only along the direction that is being tested, so a tilt of the spins away from that direction has no exchange field.", "The finest k-mesh has 800 points, with a smearing of 0.05 eV. The directions are compared by their free energies at that smearing. The PAW data and the cutoff, of 528 eV, are the defaults of the DFT code.", "The remaining notes are on the crystal's structure and ground state.", "The magnetic order is undecided, since the lowest states are too close to rank with confidence."]}, "run_times": {"this_property": ["r²SCAN single point (6 atoms, 100 k-points, spin-polarised): 14 s on 4 vCPUs (Intel Xeon).", "NumPy and SciPy, dipolar sum over the spin density: 5 s on 4 vCPUs (Intel Xeon).", "r²SCAN single point with force-theorem magnetic anisotropy, continued from the converged state, 2 runs (6 atoms, 100 k-points, spin-polarised): 25 s and 63 s (800-point k-mesh for the non-self-consistent bands) on 4 vCPUs (Intel Xeon).", "Together these used 7.1 vCPU-minutes."]}}